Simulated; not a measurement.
{"formula": "Ba2CaP2", "space_group": "P2_1/c", "property": "effective masses", "method": {"name": "r²SCAN+rVV10 without spin–orbit coupling or phonons, as the bare bands' conductivity masses, averaged over each edge's carriers at 300 K", "program": "The DFT code and BoltzTraP2 26.3.1", "known_error": "We have no test on bands as narrow as its holes', whose masses depend strongly on the functional, and whose real carriers often hop as small polarons, while in our tests the electrons' masses of 12 semiconductors were 8% off HSE06's."}, "notes": ["A carrier's mass is the harmonic mean over directions.", "The distance to the next band is the least at one k-point, among the states within 0.1 eV of the edge.", "The remaining notes are on the crystal's structure and ground state.", "The gap in r²SCAN+rVV10 is typically 20 to 30% too narrow, by our tests."], "values": {"electron_mass_mₑ": 1.2, "electron_masses_by_direction_mₑ": {"at 14° from [10−1]": 0.58, "at 23° from the normal to the ab plane": 2.4, "along b": 2.8}, "electron_density_of_states_mass_mₑ": 2.0, "effective_density_of_conduction_states_at_300_K_per_cm3": 7.2e+19, "conduction_bottom_at": "Γ", "distance_to_the_next_conduction_band_eV": 0.14, "hole_mass_mₑ": 3.4, "hole_masses_by_direction_mₑ": {"at 2° from [101]": 3.0, "along b": 3.5, "at 9° from [10−1]": 3.6}, "hole_density_of_states_mass_mₑ": 4.4, "effective_density_of_valence_states_at_300_K_per_cm3": 2.3e+20, "valence_top_at": "Γ", "distance_to_the_next_valence_band_eV": 0.0}, "structure": {"cell": {"a": 9.844, "b": 8.286, "c": 8.182, "beta": 97.67}, "sites": [["Ba", "4e", 0.0726, 0.2264, 0.0342], ["Ba", "4e", 0.3221, 0.6577, 0.943], ["Ca", "4e", 0.3758, 0.0934, 0.8509], ["P", "4e", 0.127, 0.5631, 0.2392], ["P", "4e", 0.4063, 0.1124, 0.1996]], "relaxed_in": "r²SCAN+rVV10", "starting_structure": "a calculated one from the Alexandria database"}, "ground_state": {"method": "r²SCAN+rVV10", "program": "dft", "energy_above_hull_meV_per_atom": 0, "magnetic_order": "none"}, "run_times": {"this_property": ["r²SCAN+rVV10 single point with band energies, 6 runs (20 atoms, 18 k-points): from 11 s (bands at 28 k-points) to 66 s (bands at 320 k-points) on 16 vCPUs (AMD EPYC), summing to 3.4 min.", "r²SCAN+rVV10 single point with band energies (20 atoms, 18 k-points, bands at 1 k-point): 16 s on 4 vCPUs (AMD EPYC).", "BoltzTraP2, band interpolation and Boltzmann transport (20 atoms, 14 bands, 531 irreducible k-points): 14 s on 4 vCPUs (AMD EPYC).", "Together these used 57 vCPU-minutes."]}}